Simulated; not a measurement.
{"material": "amorphous MgO on monolayer WSe₂", "family": "amorphous insulators on monolayer channels", "design": {"channel": "WSe2", "host": "Mg", "guest": "Mg", "share": 0.2, "nitrogen": 0}, "what": "one periodic stack of amorphous MgO and monolayer WSe₂, with two interfaces", "formula": "Mg78W12H8O82Se24", "method": "A stack is periodic, with one perfect trigonal prismatic sheet of 12 formula units between the two faces of a film of the insulator. The film was melted and quenched alone by the learned potential PET-MAD, with every mass set to 25 u, and four hydrogens on each face, which extra anions balance (two H₂O in an oxide). Restraints kept it within 21 Å, the anions apart, and each hydrogen on an anion near its face. That potential, with D3's dispersion, laid the sheet on the film and set the stack's height. Then r²SCAN+rVV10 relaxed its atoms for up to about eight steps at Γ, and r²SCAN at one other k-point lined up the sheet and the film's middle by the potentials at their atoms. The insulator's edges are medians over 6 cells of the glass alone, which PET-MAD quenched and r²SCAN relaxed. They are from PBE0 with 1/ε∞ of exact exchange, in one snapshot of PET-MAD's zero-point and 300 K vibrations. The sheet is cut from the 2H crystal, as r²SCAN+rVV10 relaxes that. Its edges are the free sheet's in HSE06, each moved as spin–orbit coupling moves r²SCAN's. The code is our DFT code, but for the crystal, the spin–orbit shifts and the glass's ε∞, which are VASP's.", "check_against_measurements": {"summary": "This method failed its check, against 20 barriers for holes by photoemission on MoS₂ and WS₂ of one or more layers. A change of insulator was 1.31 eV off (root mean square), where 0.5 was allowed and predicting no change gives 1.28. The values were 1.0 eV off, and the worst, one each of TiO₂ and ZnO, 2.5 eV. Three changes of channel on silica were 0.95 eV off, against 0.57. Six conduction edges by internal photoemission were from 0.4 eV too low to 1.4 eV too high. These figures are from before hydrogen was tethered to the anions in the melt. The channel's gap, which the barrier for electrons subtracts, is unchecked, as are the density, the permittivity and the bonds.", "properties": {}}, "caveats": ["The barriers rest on the dipoles of the film's faces, which the potential and the assumed amount of hydrogen set, and the standard errors leave that out. The potential feels no long-range field, and nothing keeps a film unpolarised. So a stack's barriers are for the film's middle, between faces whose own can differ by 2 eV. An insulator that is grown on a sheet may meet it quite differently, and its screening of the sheet's gap isn't included.", "A stack has a gap if r²SCAN gives it over 0.3 eV at its one k-point. The others are averaged in, and the mean is unsound if they are the majority.", "By our own rule, a cell is partly crystallised if its cations' strongest Bragg peak is over half a perfect crystal's. Glassy ones have 0.15 to 0.4 of it, and some lie between.", "The hybrid's gaps of these glasses can miss those of real films by about 2 eV either way. Silica's is 9.9 eV against a measured 8.9 (Afanas'ev and Stesmans, 2000).", "The quick quench leaves defects in some films, such as molecules of water, or silicon with under four anions."], "this_stack": {"electron_barrier_ev": 2.101, "hole_barrier_ev": 1.797, "r2scan_gap_at_one_k_point_ev": 1.789}, "mean_of_all_stacks": {"electron_barrier_ev": 2.103, "hole_barrier_ev": 1.795, "percent_with_a_gap": 100.0}, "partly_crystallised": false, "strongest_bragg_peak_of_the_cations": 0.166, "closest_pair_across_without_hydrogen": {"atoms": "Se–O", "angstrom": 2.94}, "hydrogens_on_no_anion": 0, "oxygens_with_two_or_more_hydrogens": 0, "quench_ps": 15.6, "structure_from_learned_potential": {"lattice_angstrom": [[11.424, 0.0, 0.0], [-5.712, 9.894, 0.0], [0.0, 0.0, 25.579]], "sites_fractional": [["W", 0.1884, 0.6719, 0.0643], ["Se", 0.8556, 0.3388, 0.9991], ["Se", 0.8539, 0.3386, 0.1271], ["W", 0.3549, 0.0047, 0.0638], ["Se", 0.0228, 0.6729, 0.999], ["Se", 0.0215, 0.672, 0.1291], ["W", 0.1888, 0.172, 0.0638], ["Se", 0.8555, 0.8383, 0.9986], ["Se", 0.8544, 0.8387, 0.1287], ["W", 0.3568, 0.5071, 0.0637], ["Se", 0.0225, 0.1712, 0.9992], ["Se", 0.0203, 0.1712, 0.1281], ["W", 0.5207, 0.8373, 0.0638], ["Se", 0.1885, 0.5047, 0.9995], ["Se", 0.1883, 0.5042, 0.129], ["W", 0.5242, 0.339, 0.0634], ["Se", 0.1877, 0.0048, 0.9992], ["Se", 0.1891, 0.0062, 0.1287], ["W", 0.688, 0.6719, 0.0635], ["Se", 0.3569, 0.3392, 0.9994], ["Se", 0.3582, 0.3405, 0.1273], ["W", 0.8541, 0.0043, 0.0635], ["Se", 0.5217, 0.6722, 0.9982], ["Se", 0.5223, 0.6724, 0.1292], ["W", 0.6866, 0.1707, 0.0633], ["Se", 0.3541, 0.8375, 0.9989], ["Se", 0.3552, 0.8386, 0.1292], ["W", 0.8552, 0.507, 0.0634], ["Se", 0.5201, 0.1704, 0.9985], ["Se", 0.5217, 0.1715, 0.1289], ["W", 0.0213, 0.8385, 0.0641], ["Se", 0.6888, 0.5058, 0.998], ["Se", 0.6891, 0.5058, 0.1284], ["W", 0.0221, 0.3383, 0.0636], ["Se", 0.6871, 0.0036, 0.9988], ["Se", 0.6879, 0.0054, 0.1285], ["O", 0.0802, 0.5418, 0.3848], ["O", 0.9657, 0.8404, 0.5], ["Mg", 0.9946, 0.4722, 0.4577], ["Mg", 0.4287, 0.5328, 0.3952], ["O", 0.0466, 0.898, 0.2507], ["O", 0.5155, 0.9391, 0.8485], ["O", 0.6983, 0.232, 0.8815], ["Mg", 0.9869, 0.5957, 0.8013], ["Mg", 0.9139, 0.6428, 0.4983], ["O", 0.2402, 0.3619, 0.398], ["O", 0.3501, 0.8879, 0.3854], ["O", 0.8831, 0.8944, 0.5917], ["Mg", 0.6922, 0.3772, 0.8326], ["O", 0.432, 0.9215, 0.6214], ["Mg", 0.0834, 0.5155, 0.6903], ["O", 0.0495, 0.8345, 0.3534], ["Mg", 0.0579, 0.2506, 0.2758], ["O", 0.1279, 0.4728, 0.6168], ["Mg", 0.293, 0.6252, 0.2884], ["O", 0.1898, 0.7278, 0.6754], ["Mg", 0.2837, 0.1942, 0.57], ["O", 0.3401, 0.4733, 0.5465], ["Mg", 0.0525, 0.1408, 0.8689], ["Mg", 0.7346, 0.338, 0.4056], ["Mg", 0.2354, 0.8389, 0.5116], ["O", 0.5282, 0.4927, 0.621], ["O", 0.8221, 0.5329, 0.428], ["Mg", 0.5966, 0.8836, 0.346], ["O", 0.6551, 0.1675, 0.5547], ["O", 0.9892, 0.6829, 0.5889], ["Mg", 0.5191, 0.1129, 0.6757], ["Mg", 0.1372, 0.1654, 0.3866], ["O", 0.5413, 0.1986, 0.4145], ["O", 0.9759, 0.7089, 0.8643], ["Mg", 0.8009, 0.8819, 0.4108], ["Mg", 0.9838, 0.6516, 0.3846], ["O", 0.9997, 0.1028, 0.6991], ["O", 0.6575, 0.9628, 0.4171], ["O", 0.4727, 0.2748, 0.5319], ["Mg", 0.0682, 0.2915, 0.6629], ["O", 0.1024, 0.6977, 0.462], ["O", 0.2432, 0.7018, 0.5532], ["Mg", 0.8243, 0.1031, 0.709], ["Mg", 0.5681, 0.8073, 0.47], ["O", 0.5974, 0.6391, 0.7353], ["Mg", 0.1522, 0.8831, 0.8523], ["Mg", 0.4018, 0.6043, 0.7323], ["Mg", 0.3323, 0.1922, 0.8748], ["O", 0.2459, 0.1739, 0.7491], ["O", 0.9116, 0.2013, 0.5827], ["O", 0.7335, 0.5631, 0.811], ["Mg", 0.8019, 0.3797, 0.7258], ["Mg", 0.7094, 0.8364, 0.7557], ["O", 0.8937, 0.271, 0.247], ["Mg", 0.4282, 0.1938, 0.7619], ["Mg", 0.7802, 0.6329, 0.737], ["O", 0.4353, 0.9577, 0.5004], ["O", 0.2371, 0.0971, 0.4279], ["Mg", 0.2686, 0.94, 0.6314], ["O", 0.4411, 0.6731, 0.6526], ["O", 0.3347, 0.0684, 0.3114], ["Mg", 0.5503, 0.9597, 0.5576], ["O", 0.6736, 0.5874, 0.2584], ["O", 0.4448, 0.7955, 0.7512], ["Mg", 0.2867, 0.5904, 0.5126], ["Mg", 0.1101, 0.3969, 0.3685], ["Mg", 0.0733, 0.7539, 0.2844], ["Mg", 0.5195, 0.1764, 0.3377], ["Mg", 0.7908, 0.5785, 0.6034], ["O", 0.9386, 0.579, 0.7241], ["O", 0.7605, 0.8559, 0.3348], ["O", 0.8605, 0.1, 0.8831], ["O", 0.3093, 0.0166, 0.8873], ["O", 0.2428, 0.758, 0.2752], ["Mg", 0.6623, 0.5602, 0.4366], ["Mg", 0.8497, 0.1386, 0.4078], ["Mg", 0.5489, 0.3507, 0.6516], ["Mg", 0.6845, 0.3604, 0.5438], ["O", 0.8073, 0.6845, 0.6636], ["Mg", 0.8629, 0.7856, 0.8316], ["Mg", 0.3018, 0.7056, 0.6227], ["O", 0.0754, 0.1085, 0.3166], ["O", 0.1916, 0.2308, 0.2314], ["O", 0.0707, 0.2804, 0.8163], ["Mg", 0.5083, 0.0144, 0.4304], ["O", 0.6575, 0.8803, 0.5417], ["Mg", 0.621, 0.6714, 0.3111], ["O", 0.2802, 0.608, 0.8797], ["Mg", 0.7549, 0.1852, 0.3012], ["Mg", 0.7266, 0.5006, 0.3131], ["O", 0.8389, 0.2761, 0.4454], ["O", 0.1134, 0.4232, 0.4964], ["Mg", 0.2841, 0.8252, 0.738], ["Mg", 0.2189, 0.3317, 0.7643], ["Mg", 0.902, 0.8926, 0.6705], ["Mg", 0.9692, 0.4406, 0.3031], ["O", 0.6046, 0.5384, 0.3618], ["O", 0.7228, 0.3867, 0.6204], ["Mg", 0.8783, 0.2368, 0.8216], ["Mg", 0.0353, 0.8753, 0.5745], ["O", 0.6705, 0.0843, 0.667], ["Mg", 0.9502, 0.9151, 0.3165], ["O", 0.3908, 0.154, 0.6364], ["O", 0.7057, 0.3206, 0.3265], ["O", 0.4666, 0.4382, 0.4574], ["O", 0.8588, 0.3919, 0.8014], ["O", 0.0413, 0.9763, 0.8392], ["O", 0.5977, 0.2961, 0.7186], ["Mg", 0.4467, 0.1006, 0.5518], ["O", 0.9234, 0.25, 0.3439], ["O", 0.7173, 0.5722, 0.5317], ["Mg", 0.1132, 0.3145, 0.5601], ["Mg", 0.1936, 0.1287, 0.6745], ["Mg", 0.0762, 0.0291, 0.477], ["O", 0.2295, 0.2709, 0.8941], ["Mg", 0.8421, 0.2518, 0.5198], ["Mg", 0.3781, 0.9194, 0.3065], ["Mg", 0.8041, 0.003, 0.5931], ["Mg", 0.0099, 0.7207, 0.6681], ["O", 0.4616, 0.688, 0.3279], ["O", 0.6875, 0.7846, 0.833], ["Mg", 0.23, 0.9661, 0.3787], ["O", 0.8865, 0.4486, 0.526], ["Mg", 0.7861, 0.2508, 0.6243], ["O", 0.1636, 0.1983, 0.5163], ["Mg", 0.2411, 0.4263, 0.8594], ["O", 0.1001, 0.9263, 0.6589], ["Mg", 0.5, 0.0906, 0.8757], ["O", 0.6896, 0.7382, 0.4561], ["Mg", 0.7792, 0.7901, 0.5266], ["O", 0.889, 0.8376, 0.7535], ["O", 0.4955, 0.2459, 0.8335], ["Mg", 0.5451, 0.8746, 0.6702], ["Mg", 0.3389, 0.4744, 0.6254], ["O", 0.7225, 0.8877, 0.6782], ["O", 0.2078, 0.2668, 0.6238], ["Mg", 0.691, 0.948, 0.8532], ["O", 0.3727, 0.4915, 0.8014], ["Mg", 0.0468, 0.0257, 0.7646], ["Mg", 0.5715, 0.5864, 0.8101], ["O", 0.3853, 0.6618, 0.4464], ["Mg", 0.2586, 0.3674, 0.4754], ["Mg", 0.3545, 0.7619, 0.832], ["O", 0.1879, 0.7596, 0.8037], ["O", 0.9238, 0.5825, 0.3071], ["O", 0.1471, 0.4455, 0.2938], ["Mg", 0.2502, 0.7026, 0.4138], ["O", 0.2171, 0.4488, 0.7092], ["Mg", 0.511, 0.4735, 0.5384], ["O", 0.7476, 0.0477, 0.7806], ["O", 0.2357, 0.9856, 0.5576], ["O", 0.5766, 0.0305, 0.3132], ["O", 0.4158, 0.0201, 0.7386], ["Mg", 0.2039, 0.0929, 0.2706], ["Mg", 0.4193, 0.244, 0.4531], ["O", 0.9128, 0.3136, 0.6901], ["Mg", 0.0539, 0.5554, 0.5682], ["Mg", 0.6206, 0.6707, 0.6588], ["O", 0.9598, 0.0557, 0.4242], ["Mg", 0.5512, 0.9889, 0.7741], ["H", 0.0136, 0.8903, 0.2156], ["H", 0.8796, 0.2831, 0.2107], ["H", 0.2476, 0.2903, 0.2044], ["H", 0.6955, 0.5967, 0.2219], ["H", 0.2605, 0.6245, 0.9145], ["H", 0.8455, 0.1224, 0.9177], ["H", 0.945, 0.6657, 0.8977], ["H", 0.7454, 0.2579, 0.9143]]}, "structure_after_r2scan": {"lattice_angstrom": [[11.424, 0.0, 0.0], [-5.712, 9.894, 0.0], [0.0, 0.0, 25.579]], "sites_fractional": [["W", 0.1867, 0.5895, 0.0617], ["Se", 0.854, 0.2573, 0.9976], ["Se", 0.8531, 0.2552, 0.1243], ["W", 0.3521, 0.9225, 0.0622], ["Se", 0.0207, 0.5912, 0.9964], ["Se", 0.0205, 0.5895, 0.1276], ["W", 0.1874, 0.0886, 0.0613], ["Se", 0.8534, 0.7556, 0.9969], ["Se", 0.853, 0.7575, 0.127], ["W", 0.3537, 0.4227, 0.0613], ["Se", 0.0218, 0.0891, 0.9957], ["Se", 0.0203, 0.0893, 0.1265], ["W", 0.52, 0.7558, 0.0614], ["Se", 0.1882, 0.4238, 0.9959], ["Se", 0.187, 0.4233, 0.1266], ["W", 0.5221, 0.2568, 0.0618], ["Se", 0.1859, 0.9212, 0.9963], ["Se", 0.1873, 0.9235, 0.1278], ["W", 0.6856, 0.589, 0.0622], ["Se", 0.3554, 0.2559, 0.9964], ["Se", 0.3548, 0.2557, 0.1264], ["W", 0.8533, 0.9238, 0.0611], ["Se", 0.5201, 0.5891, 0.9959], ["Se", 0.5187, 0.5892, 0.1272], ["W", 0.6843, 0.0866, 0.0611], ["Se", 0.3533, 0.7573, 0.9966], ["Se", 0.3536, 0.7557, 0.1272], ["W", 0.8534, 0.4258, 0.0616], ["Se", 0.5174, 0.0876, 0.9968], ["Se", 0.5204, 0.0891, 0.1273], ["W", 0.0209, 0.7567, 0.0625], ["Se", 0.6865, 0.4248, 0.9963], ["Se", 0.6873, 0.4234, 0.1277], ["W", 0.0232, 0.2565, 0.061], ["Se", 0.6857, 0.9214, 0.9955], ["Se", 0.6865, 0.9223, 0.1268], ["O", 0.0852, 0.5692, 0.3819], ["O", 0.9646, 0.8618, 0.5012], ["Mg", 0.001, 0.4985, 0.4565], ["Mg", 0.4307, 0.5549, 0.3963], ["O", 0.05, 0.9278, 0.2495], ["O", 0.5136, 0.9487, 0.8541], ["O", 0.6717, 0.2608, 0.8954], ["Mg", 0.9782, 0.6037, 0.8051], ["Mg", 0.9154, 0.6646, 0.4983], ["O", 0.2421, 0.3853, 0.3977], ["O", 0.3544, 0.9134, 0.3835], ["O", 0.8798, 0.9136, 0.5937], ["Mg", 0.6858, 0.3819, 0.8351], ["O", 0.4314, 0.9338, 0.6216], ["Mg", 0.0834, 0.5284, 0.6928], ["O", 0.0545, 0.8631, 0.3527], ["Mg", 0.0588, 0.278, 0.2754], ["O", 0.1256, 0.4886, 0.6193], ["Mg", 0.2961, 0.6547, 0.2887], ["O", 0.187, 0.7373, 0.6784], ["Mg", 0.2821, 0.2116, 0.5697], ["O", 0.3403, 0.494, 0.5484], ["Mg", 0.0477, 0.1468, 0.8724], ["Mg", 0.7366, 0.3639, 0.4059], ["Mg", 0.236, 0.8565, 0.5124], ["O", 0.5288, 0.5044, 0.6234], ["O", 0.8238, 0.5591, 0.4267], ["Mg", 0.6009, 0.9129, 0.3444], ["O", 0.6562, 0.1907, 0.5503], ["O", 0.9888, 0.701, 0.5898], ["Mg", 0.5247, 0.1153, 0.672], ["Mg", 0.1394, 0.1896, 0.3863], ["O", 0.543, 0.2222, 0.4147], ["O", 0.9728, 0.7179, 0.8699], ["Mg", 0.7995, 0.9054, 0.4107], ["Mg", 0.988, 0.6798, 0.3845], ["O", 0.9984, 0.1125, 0.7004], ["O", 0.6604, 0.9877, 0.4162], ["O", 0.4715, 0.2952, 0.5319], ["Mg", 0.0696, 0.3043, 0.6655], ["O", 0.1047, 0.7206, 0.4612], ["O", 0.2419, 0.7193, 0.5548], ["Mg", 0.8169, 0.1031, 0.7061], ["Mg", 0.5683, 0.8314, 0.4699], ["O", 0.5961, 0.6462, 0.7393], ["Mg", 0.1487, 0.8924, 0.8578], ["Mg", 0.4003, 0.614, 0.7366], ["Mg", 0.3255, 0.2007, 0.8713], ["O", 0.2475, 0.1791, 0.7497], ["O", 0.9167, 0.2271, 0.579], ["O", 0.7366, 0.5706, 0.8135], ["Mg", 0.8017, 0.3878, 0.7286], ["Mg", 0.7103, 0.8442, 0.7593], ["O", 0.8992, 0.3114, 0.2464], ["Mg", 0.4307, 0.1957, 0.7585], ["Mg", 0.7818, 0.6433, 0.7392], ["O", 0.4357, 0.9747, 0.4999], ["O", 0.2396, 0.1215, 0.4274], ["Mg", 0.2691, 0.9548, 0.6307], ["O", 0.4404, 0.6857, 0.6558], ["O", 0.3381, 0.0959, 0.3099], ["Mg", 0.5553, 0.9866, 0.5576], ["O", 0.6762, 0.613, 0.2577], ["O", 0.4251, 0.7871, 0.7638], ["Mg", 0.2898, 0.6129, 0.5131], ["Mg", 0.1147, 0.4225, 0.3671], ["Mg", 0.0772, 0.784, 0.284], ["Mg", 0.5222, 0.2026, 0.3376], ["Mg", 0.7905, 0.5963, 0.6038], ["O", 0.9364, 0.5871, 0.7272], ["O", 0.7642, 0.8825, 0.3341], ["O", 0.8571, 0.1193, 0.8823], ["O", 0.3054, 0.0301, 0.8932], ["O", 0.2456, 0.7865, 0.2723], ["Mg", 0.6637, 0.5849, 0.4371], ["Mg", 0.8536, 0.1635, 0.4056], ["Mg", 0.5518, 0.3592, 0.6507], ["Mg", 0.6861, 0.3818, 0.5421], ["O", 0.808, 0.6974, 0.666], ["Mg", 0.8647, 0.7973, 0.8341], ["Mg", 0.2976, 0.7157, 0.6247], ["O", 0.0807, 0.1377, 0.3155], ["O", 0.1889, 0.2546, 0.2259], ["O", 0.0753, 0.2798, 0.8159], ["Mg", 0.5106, 0.038, 0.4303], ["O", 0.658, 0.9024, 0.5419], ["Mg", 0.6231, 0.698, 0.3111], ["O", 0.2532, 0.6023, 0.8807], ["Mg", 0.7597, 0.2183, 0.3004], ["Mg", 0.7301, 0.5288, 0.3141], ["O", 0.8458, 0.3035, 0.4423], ["O", 0.117, 0.4471, 0.496], ["Mg", 0.2796, 0.8302, 0.7415], ["Mg", 0.2259, 0.3395, 0.7651], ["Mg", 0.9, 0.9048, 0.6714], ["Mg", 0.9794, 0.4752, 0.303], ["O", 0.6044, 0.5646, 0.3619], ["O", 0.7272, 0.405, 0.6188], ["Mg", 0.8883, 0.2423, 0.8132], ["Mg", 0.0332, 0.8932, 0.5756], ["O", 0.6823, 0.0898, 0.6525], ["Mg", 0.9548, 0.9444, 0.3173], ["O", 0.3935, 0.1655, 0.6368], ["O", 0.7073, 0.3487, 0.3269], ["O", 0.4675, 0.4611, 0.458], ["O", 0.8535, 0.3925, 0.8055], ["O", 0.0419, 0.987, 0.8424], ["O", 0.6021, 0.2979, 0.7164], ["Mg", 0.446, 0.1207, 0.549], ["O", 0.9292, 0.2752, 0.3415], ["O", 0.7166, 0.5922, 0.532], ["Mg", 0.1164, 0.3384, 0.5605], ["Mg", 0.1929, 0.1391, 0.6745], ["Mg", 0.077, 0.05, 0.4768], ["O", 0.2244, 0.2765, 0.8997], ["Mg", 0.8459, 0.2772, 0.5167], ["Mg", 0.3825, 0.9465, 0.3047], ["Mg", 0.8095, 0.0314, 0.5898], ["Mg", 0.0095, 0.733, 0.6697], ["O", 0.4665, 0.7207, 0.3255], ["O", 0.6891, 0.7946, 0.8373], ["Mg", 0.2351, 0.9927, 0.378], ["O", 0.8889, 0.4722, 0.5242], ["Mg", 0.795, 0.2741, 0.622], ["O", 0.1646, 0.2196, 0.5163], ["Mg", 0.2378, 0.4293, 0.8613], ["O", 0.0993, 0.9385, 0.6593], ["Mg", 0.4947, 0.1003, 0.8783], ["O", 0.6896, 0.7619, 0.4562], ["Mg", 0.7774, 0.8096, 0.5273], ["O", 0.8903, 0.8473, 0.757], ["O", 0.4887, 0.2464, 0.8309], ["Mg", 0.5547, 0.8862, 0.661], ["Mg", 0.3422, 0.4886, 0.6269], ["O", 0.7185, 0.8925, 0.6847], ["O", 0.2082, 0.2815, 0.6254], ["Mg", 0.6892, 0.9572, 0.8564], ["O", 0.3745, 0.4923, 0.8062], ["Mg", 0.0471, 0.0367, 0.7665], ["Mg", 0.5732, 0.5943, 0.8134], ["O", 0.3867, 0.6846, 0.4461], ["Mg", 0.2582, 0.3886, 0.4754], ["Mg", 0.3453, 0.7668, 0.8368], ["O", 0.1811, 0.773, 0.8082], ["O", 0.9275, 0.6121, 0.3058], ["O", 0.155, 0.473, 0.2923], ["Mg", 0.2545, 0.7289, 0.4134], ["O", 0.2165, 0.4586, 0.7126], ["Mg", 0.5104, 0.4926, 0.5389], ["O", 0.7418, 0.0525, 0.7801], ["O", 0.2354, 0.004, 0.5574], ["O", 0.5818, 0.06, 0.3112], ["O", 0.4231, 0.0228, 0.7363], ["Mg", 0.2073, 0.1224, 0.2695], ["Mg", 0.4206, 0.268, 0.4527], ["O", 0.909, 0.3187, 0.6928], ["Mg", 0.0528, 0.5727, 0.5689], ["Mg", 0.62, 0.679, 0.6631], ["O", 0.9615, 0.0778, 0.423], ["Mg", 0.5424, 0.9837, 0.778], ["H", 0.0147, 0.9186, 0.2147], ["H", 0.8844, 0.3235, 0.2103], ["H", 0.2608, 0.3369, 0.2118], ["H", 0.7258, 0.6457, 0.2257], ["H", 0.195, 0.6074, 0.9066], ["H", 0.847, 0.1552, 0.9151], ["H", 0.9234, 0.6683, 0.9003], ["H", 0.7488, 0.2729, 0.9147]]}, "definitions": "The barrier for holes is the channel's valence edge less the insulator's, and that for electrons is the insulator's conduction edge less the channel's. By our own rule, the glass's valence edge passes over one filled level for every 20 anions, which in oxides usually puts it 0.2 to 0.7 eV under the highest, and with nitrogen can put it further. Its conduction edge passes over up to as many empty levels that are spread over fewer than ten atoms.", "run_times": ["r²SCAN and HSE06 on the channel in our DFT code, 2 runs (3 to 12 atoms): 24 to 45 s each on 16 vCPUs (AMD EPYC, Intel Xeon).", "melt, quench and vibrations of the glass with PET-MAD, 6 runs (132 atoms): 2,167 to 2,276 s each on 4 vCPUs (AMD EPYC).", "r²SCAN relaxation of the glass in our DFT code, 6 runs (132 atoms): 111 to 925 s each on 16 vCPUs (AMD EPYC, Intel Xeon).", "levels of the glass in our DFT code, once with HSE06 and twice with dielectric-dependent PBE0, 6 runs (132 atoms): 323 to 548 s each on 16 vCPUs (AMD EPYC).", "melt and quench of the film with PET-MAD, 16 runs (168 atoms): 2,669 to 4,823 s each on 4 vCPUs (AMD EPYC).", "relaxation of the sheet on the film with PET-MAD and D3, 16 runs (204 atoms): 609 to 923 s each on 4 vCPUs (AMD EPYC).", "r²SCAN+rVV10 relaxation of the stack in our DFT code, 16 runs (204 atoms): 79 to 272 s each on 16 vCPUs (AMD EPYC, Intel Xeon)."]}